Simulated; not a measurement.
{"material": "amorphous Sn₄₂Ga₃₈Zn₂₀ oxide", "nominal_atomic_percent": {"Ga": 14.56, "O": 61.69, "Sn": 16.09, "Zn": 7.66}, "how_its_cells_were_made": "The learned potential PET-MAD-S 1.6 cooled 6 melts of about 99 atoms (starting temperature 3200 to 3600 K) at 71 to 78 K/ps, with its pressure corrected to DFT's, to 45% of their starting temperature, and then to 300 K in a few ps. VASP, in r²SCAN+rVV10 without spin, then relaxed each glass's atoms and volume at 0 K. Springs kept the hot anions from pairing. So fast a quench leaves more disorder than a real glass has, and the composition may really crystallise or unmix.", "cell": "Number 5 of 6. One cell's values scatter about the glass's.", "atoms_in_the_cell": {"Ga": 14, "O": 60, "Sn": 16, "Zn": 7}, "structure": {"method": "A learned potential's quench, last relaxed in r²SCAN+rVV10 by our DFT code.", "cubic_cell_side_angstrom": 10.702, "positions_angstrom": {"Ga": [[5.69, 4.96, 6.3], [2.83, 0.26, 3.01], [6.07, 10.39, 9.92], [3.21, 7.38, 5.78], [6.94, 7.34, 9.86], [2.87, 10.16, 0.03], [8.3, 1.4, 0.71], [0.45, 8.55, 7.6], [0.27, 6.17, 5.8], [7.69, 10.26, 5.16], [2.52, 4.07, 10.64], [9.34, 7.2, 1.55], [2.18, 3.21, 5.71], [0.19, 10.31, 1.64]], "O": [[6.7, 0.82, 4.35], [2.61, 8.63, 9.78], [6.04, 1.05, 8.57], [0.18, 3.88, 2.4], [2.99, 8.2, 4.23], [0.68, 4.28, 5.75], [4.36, 0.43, 10.38], [2.8, 4.33, 1.74], [1.31, 0.41, 0.3], [5.54, 8.59, 9.82], [5.44, 3.76, 7.84], [4.24, 1.42, 2.51], [5.08, 6.25, 3.11], [3.25, 9.61, 1.76], [2.65, 5.41, 4.23], [4.39, 1.33, 6.51], [0.16, 6.66, 4.0], [5.93, 8.59, 2.57], [8.61, 4.7, 10.28], [3.75, 10.68, 4.56], [0.99, 3.15, 10.11], [1.04, 0.22, 3.12], [9.37, 1.78, 9.91], [5.5, 3.75, 4.85], [2.55, 0.84, 8.37], [9.89, 7.89, 6.24], [3.24, 2.83, 4.26], [6.6, 0.55, 0.97], [3.94, 2.99, 10.16], [2.39, 5.69, 9.73], [2.79, 3.53, 7.42], [1.56, 1.44, 5.65], [6.79, 5.8, 7.65], [7.15, 8.49, 5.36], [8.13, 8.05, 0.41], [7.98, 7.94, 8.45], [7.12, 5.93, 5.18], [3.69, 8.9, 6.89], [0.08, 8.55, 1.06], [9.44, 2.32, 5.07], [1.66, 6.92, 6.81], [9.44, 5.5, 6.76], [8.54, 0.18, 6.73], [5.57, 3.68, 2.0], [10.46, 1.92, 7.52], [8.42, 2.9, 1.81], [10.63, 10.14, 8.65], [1.05, 9.72, 6.24], [7.91, 10.35, 9.66], [6.7, 2.89, 10.47], [8.05, 3.09, 7.69], [8.64, 8.18, 3.02], [4.23, 6.11, 6.63], [9.13, 0.08, 1.65], [7.98, 5.89, 2.29], [0.06, 7.52, 9.09], [0.04, 6.02, 1.0], [6.24, 5.7, 10.39], [2.45, 6.97, 1.65], [9.45, 10.25, 4.45]], "Sn": [[1.34, 7.26, 10.61], [5.12, 2.01, 0.84], [3.98, 7.93, 2.58], [7.25, 4.46, 1.15], [2.85, 10.68, 6.39], [10.44, 0.61, 5.81], [6.94, 7.14, 3.61], [0.65, 1.28, 9.27], [7.02, 4.33, 8.98], [1.3, 5.5, 2.72], [8.1, 1.16, 8.37], [4.17, 4.43, 3.33], [8.04, 7.09, 6.68], [9.7, 3.56, 6.62], [4.97, 1.68, 4.58], [4.21, 2.22, 8.28]], "Zn": [[4.13, 8.38, 8.61], [10.15, 8.47, 4.29], [9.61, 2.88, 3.31], [7.56, 9.56, 1.83], [2.76, 5.43, 7.84], [10.23, 3.99, 0.45], [9.32, 8.94, 9.64]]}}, "density": {"method": "The volume that VASP's r²SCAN+rVV10 gave after the learned potential's quench.", "known_error": "It was 4% from the measured density (root mean square) in 45 oxide glasses and dense films.", "g_per_cm3": 5.82}, "thermal_conductivity": {"method": "Calculated by the harmonic theory of Allen and Feldman, in r²SCAN+rVV10 without spin, by our plane-wave PAW DFT code. That relaxed the cell's atoms again at its volume, to 0.003 eV/Å, and found its force constants by perturbation theory, at 500 eV and Γ. They were interpolated to 4×4×4 wavevectors, with the long-ranged forces of the Born charges. A mode's diffusivity sums its couplings to the others by the heat flux, and we gave that sum's delta function a Gaussian's standard deviation of 1.1 meV, which is four spacings of the lower half of the modes. The modes have Bose–Einstein statistics, and the structure is frozen at every temperature. Anharmonicity, the long free paths of sound waves, any electrons' heat and a film's interfaces are left out.", "known_error": "It usually reads low, and it failed its check on films. For about 55 bulk oxide glasses at room temperature, it gave a median 0.8 of the measured value, and 0.65 to 1.1 for eight in ten. About a quarter of those were measured as diffusivities, which we multiplied by our own heat capacities. For 19 oxide and nitride films the median was 0.8 too, but that range was 0.5 to 1.6, and it predicted the changes between one laboratory's films no better than assuming none. In–Zn and In–Ga–Zn oxides read 0.45 to 0.75, and no oxide of Hf or Zr could be checked. Other temperatures are nearly unchecked, and the cold values can be much lower still, as Si₃N₄'s was at 100 K.", "at_300_k_w_per_m_k": 0.806, "along_x_y_and_z_at_300_k_w_per_m_k": [0.808, 0.846, 0.763], "by_temperature_w_per_m_k": {"100 K": 0.447, "150 K": 0.592, "200 K": 0.69, "250 K": 0.758, "300 K": 0.806, "400 K": 0.865, "500 K": 0.897, "600 K": 0.917}}, "dielectric_response": {"method": "Perturbation theory in r²SCAN+rVV10 by our DFT code, on a shifted 2×2×2 mesh, with the ions' part from the harmonic modes at Γ. One soft mode can dominate that part in a cell.", "known_error": "These weren't themselves checked against measurements. In 356 oxide cells both constants were a median 2% above those of a method in VASP, whose static constant erred by about 25% against measured oxides. That one was 1.6 to 1.8 times too high for five of nine films with much La or Zr, and only 0.4 to 0.6 of the four highest measured constants, those of Nb₂O₅, SrTa₂O₆, LaLuO₃ and a bismuth borate.", "electronic_dielectric_constant": 3.9, "static_dielectric_constant": 11.8, "mean_born_charges_e": {"Ga": 2.97, "O": -2.02, "Sn": 4.01, "Zn": 2.2}}, "run_times": ["r²SCAN+rVV10 relaxation, perturbation theory with a field and Allen–Feldman sums in our DFT code (97 atoms): 532 s on 16 vCPUs (AMD EPYC)."]}